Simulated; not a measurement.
{"formula": "Sr4ZnRe2O12", "space_group": "R-3m", "property": "band gap", "method": {"name": "HSE06, without phonons or spin–orbit coupling, but for the values that name the coupling", "program": "dft", "known_error": "In our tests on 25 oxides of early transition metals to which it gave 2 to 4 eV, HSE06 missed the measured gap, mostly an edge of absorption, by 0.4 eV on average, and was usually too wide."}, "notes": ["HSE06's band edges were sought on its k-mesh, at points where the ground state's bands lie at or near their edges, and where its own levels pointed to a narrower gap. So a place that symmetry doesn't fix is usually taken from those bands, and is only rough.", "The change that spin–orbit coupling makes to the gap is from HSE06 made self-consistent with it.", "Coordinates of k are in the reciprocal axes of the conventional cell."], "structure": {"cell": {"a": 5.545, "c": 26.838}, "sites": [["Sr", "6c", 0, 0, 0.1318], ["Sr", "6c", 0, 0, 0.2922], ["Zn", "3a", 0, 0, 0], ["Re", "6c", 0, 0, 0.4213], ["O", "18h", 0.1582, 0.8418, 0.6227], ["O", "18h", 0.1622, 0.8378, 0.4566]], "relaxed_in": "r²SCAN", "starting_structure": "a calculated one from the Materials Cloud three-dimensional crystals database, as copied in the data set Massive Atomic Diversity"}, "values": {"band_gap_eV": 3.28, "gap_type": "indirect, but nearly direct", "valence_top_at": "Γ", "conduction_bottom_at": "near k = (0.45, 0, 1.13)", "least_direct_gap_eV": 3.3, "least_direct_gap_at": "near k = (0.41, 0, 0.97)", "band_gap_with_spin_orbit_eV": 3.24, "gap_type_with_spin_orbit": "direct, or nearly so", "least_direct_gap_with_spin_orbit_eV": 3.24}, "ground_state": {"method": "r²SCAN", "program": "dft", "energy_above_hull_meV_per_atom": 7, "band_gap_eV": 2.32, "band_gap_with_spin_orbit_eV": 2.27, "magnetic_order": "none"}, "run_times": {"this_property": ["HSE06 single point with band energies, 2 runs (19 atoms, bands at 3 k-points): 22 s (25 k-points) and 24 s (32 k-points) on 16 vCPUs (AMD EPYC).", "HSE06+SOC single point with band energies (19 atoms, 25 k-points, bands at 3 k-points): 93 s on 32 vCPUs (AMD EPYC).", "Together these used 62 vCPU-minutes."]}}